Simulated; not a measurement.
{"formula": "K2BaAm2O7", "space_group": "I4/mmm", "property": "refractive index and optical absorption", "method": {"name": "r²SCAN by independent particles, moved to HSE06's gap, without excitons, local fields, phonons or spin–orbit coupling", "program": "dft", "known_error": "We have no test on magnets, and in our tests on 54 other crystals with direct gaps over 1.2 eV, it missed the refractive index measured below the gap by 3% on average."}, "notes": ["Spin–orbit coupling, which is left out, splits a partly filled f shell, and may change the gap and this spectrum markedly.", "The onsets share the error of HSE06's gap. We have no test on such magnets, and in our tests on four magnetic dioxides of actinides HSE06 missed the measured gap by 0.3 eV on average.", "The remaining notes are on the crystal's structure and ground state.", "Nearly all the compounds of Am from which the hull is built are copies of like elements' compounds, so a missing competing phase is likelier than usual.", "A partly filled 5f shell has several states in r²SCAN, and a calculation can end in one that is up to 0.1 eV per atom above the lowest, with another gap and another ranking of the magnetic orders. In our tests against measurement, r²SCAN bound trivalent americium too weakly, by about 0.8 eV for each Am atom, and tetravalent by 0.4. So it can make americium divalent where it really isn't.", "r²SCAN puts the filled 5f levels of americium too high and the empty ones too low, so the real gap may be much wider than r²SCAN's, as it was by 1.5 to 2 eV in our tests of three dioxides.", "With spin–orbit coupling a gap in r²SCAN is usually too narrow, so it needn't be nearer the real one than the gap without.", "r²SCAN can choose the wrong magnetic order, or give one to a crystal that really has none."], "caution": "Some of these results are doubtful; see the notes after them.", "values": {"refractive_index_at_long_wavelengths": 2.09, "electronic_permittivity": 4.39, "refractive_index_at_589_nm": 2.19, "refractive_index_at_589_nm_by_polarisation": {"across c": 2.18, "along c": 2.23}, "birefringence_at_long_wavelengths": 0.066, "birefringence_at_589_nm": 0.053, "abbe_number": 13, "onset_of_direct_absorption_at_1_per_μm_eV": 2.93, "onset_above_band_gap_eV": 0.04, "onset_of_direct_absorption_at_10_per_μm_eV": 3.21, "direct_absorption_at_589_nm_per_μm": 0, "efficiency_of_an_ideal_solar_cell_0.5_μm_thick_by_direct_absorption_percent": 5.0}, "structure": {"cell": {"a": 4.316, "c": 21.845}, "sites": [["K", "4e", 0, 0, 0.1908], ["Ba", "2a", 0, 0, 0], ["Am", "4e", 0, 0, 0.4014], ["O", "2b", 0, 0, 0.5], ["O", "4e", 0, 0, 0.3118], ["O", "8g", 0, 0.5, 0.0912]], "relaxed_in": "r²SCAN", "starting_structure": "a guess, made by putting other elements into another crystal's structure, with its cell estimated from like compounds, by learned potentials and a fit to DFT's volumes"}, "ground_state": {"method": "r²SCAN", "program": "dft", "energy_above_hull_meV_per_atom": 0, "magnetic_order": "antiferromagnetic"}, "notes_on_the_results": {"notes": ["Every transition is moved up by 1.66 eV, which makes the least direct gap 2.91 eV, as in HSE06. That is also its band gap, to within 0.02 eV.", "The transition across r²SCAN's least direct gap is forbidden or nearly so: its Kane energy 2|p|²/m is under 0.01 eV. The first transition at that point whose mean Kane energy is 1 eV or more lies 1.82 eV higher.", "Some polarisation reaches 1 per μm at 2.92 eV, and at 3.13 eV all of them do, a spread of 0.20 eV. By axis, it is first reached at 2.92 eV across c and 3.13 eV along c.", "Up to 10 eV, the mean ε₂, smoothed by 0.1 eV, has 6 peaks, of which the lowest in energy and the most prominent are 1.1 at 3.2 eV, 5.9 at 4.6 eV, 5.2 at 5.7 eV and 4.4 at 7.4 eV.", "Sunlight (AM1.5G) offers 2.5 mA/cm² above the band gap of 2.90 eV, of which a film 500 nm thick on a mirror, with no reflection at its front, absorbs 2.1. With only the radiative loss of a perfect absorber with that gap, a film's efficiency would be 5.0%. That is as uncertain as the absorption near the edge.", "The shift exceeds the gap that it corrects, so the strength of the absorption near the edge is uncertain. Where that absorption is strong, the index is uncertain too, even at long wavelengths. In a magnet one shift for all transitions is crude, and those within an ion's own shell, which colour many such crystals, are missing. With Am, spin–orbit coupling could lower the edge by anything from almost nothing to about 1.2 eV, and no value from this spectrum is corrected for that. If p, d or f levels of Am form a band edge, spin–orbit coupling mixes them, which can brighten a weak or forbidden transition, though not one that parity forbids, and can shrink the spread between polarisations. r²SCAN misplaces the f levels of Am, so the transitions from or to them are unreliable.", "The remaining notes are on the crystal's structure and ground state.", "The ground state's moments on americium are the spins alone, without the orbital moments that spin–orbit coupling brings. The real moments on americium, and their order, may be quite different, or they may vanish."]}, "run_times": {"this_property": ["HSE06 single point with band energies (24 atoms, 20 k-points, bands at 8 k-points, spin-polarised): 16 min on 16 vCPUs (Intel Xeon).", "PBEsol+U single point, 2 runs (24 atoms, 9 k-points, spin-polarised): 25 to 34 s each on 4 vCPUs (Intel Xeon).", "PBEsol+U search for the lowest filling of the orbitals (24 atoms, 9 k-points, spin-polarised, light settings): 28 s on 4 vCPUs (Intel Xeon).", "HSE06 single point (24 atoms, 20 k-points, spin-polarised): 7.1 min on 16 vCPUs (Intel Xeon).", "r²SCAN single point with independent-particle optics, 2 runs (24 atoms, 100 k-points, spin-polarised): 2.1 min (1 k-point for the optics, 91 empty bands) and 38 min (140 empty bands, k·p interpolation between the k-points) on 16 vCPUs (Intel Xeon).", "Together these used 17 vCPU-hours."]}}